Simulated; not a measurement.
{"formula": "C2H6N2S", "space_group": "P-1", "property": "relaxed structure and formation energy", "method": {"name": "r²SCAN+rVV10", "program": "dft", "known_error": "On molecular and organic crystals with hydrogen in our tests, none with a Hubbard U, it put 14 formation energies 0.1 eV per atom below their measured enthalpies, and made volumes 5% too small, on average. Its competing phases and elements may have used any of our builds. Put on one zero, their energies agreed within 0.13 meV per atom in nine of ten, but about one magnetic run in fifty ended in another state."}, "notes": ["The hull is built from a list of measured and predicted phases of these elements, in the same method. Most of those were relaxed by a learned potential and then loosely by DFT, which in a few left the potential's cell as it was.", "The formation energy leaves out zero-point energy, which matters with so much hydrogen, and in our tests those of compounds rich in N–H bonds lay 0.06 to 0.19 eV per atom below their measured enthalpies.", "The cohesive energy is relative to free atoms, and not to free molecules.", "An organic compound can lie far above the hull and still keep, since its bonds change only over high barriers.", "The groups are judged by their atoms' distances, and leave out bonds to metals.", "A label such as C1 counts that element's sites, in the structure's order.", "The formation energy is relative to graphite, H₂ molecules, N₂ molecules and orthorhombic S₈.", "Our list of phases has no other structure of this formula, so none was compared.", "In a crystal of molecules, the gap in r²SCAN+rVV10 was typically 35 to 45% narrower than by G₀W₀ in our tests."], "structure": {"cell": {"a": 7.581, "b": 7.692, "c": 7.71, "alpha": 77.58, "beta": 74.37, "gamma": 82.14}, "sites": [["C", "2i", 0.1954, 0.2165, 0.0385], ["C", "2i", 0.1936, 0.5558, 0.6097], ["C", "2i", 0.2666, 0.1078, 0.748], ["C", "2i", 0.2872, 0.5835, 0.2723], ["H", "2i", 0.0105, 0.164, 0.896], ["H", "2i", 0.0727, 0.2235, 0.15], ["H", "2i", 0.0807, 0.4705, 0.6734], ["H", "2i", 0.1841, 0.6595, 0.6893], ["H", "2i", 0.111, 0.7593, 0.4059], ["H", "2i", 0.2489, 0.3485, 0.9909], ["H", "2i", 0.2977, 0.1216, 0.0921], ["H", "2i", 0.3238, 0.4758, 0.6104], ["H", "2i", 0.339, 0.324, 0.3988], ["H", "2i", 0.4603, 0.3839, 0.1715], ["H", "2i", 0.4947, 0.1473, 0.8297], ["H", "2i", 0.4603, 0.9343, 0.373], ["N", "2i", 0.1464, 0.1553, 0.8942], ["N", "2i", 0.1908, 0.6424, 0.4236], ["N", "2i", 0.3785, 0.4219, 0.2877], ["N", "2i", 0.4457, 0.1098, 0.7336], ["S", "2i", 0.1904, 0.0508, 0.5789], ["S", "2i", 0.298, 0.7183, 0.0617]], "relaxed_in": "r²SCAN+rVV10", "before_relaxation": {"source": "a measured one from the Crystallography Open Database", "space_group": "P-1", "cell": {"a": 7.662, "b": 7.694, "c": 8.028, "alpha": 78.18, "beta": 73.78, "gamma": 81.45}, "sites": [["C", "2i", 0.1838, 0.2191, 0.0241], ["C", "2i", 0.1879, 0.5594, 0.589], ["C", "2i", 0.2633, 0.1069, 0.7429], ["C", "2i", 0.2913, 0.5907, 0.2649], ["H", "2i", 0.033, 0.1626, 0.8831], ["H", "2i", 0.0712, 0.2383, 0.1159], ["H", "2i", 0.1102, 0.4614, 0.6184], ["H", "2i", 0.1372, 0.6434, 0.6711], ["H", "2i", 0.137, 0.746, 0.3992], ["H", "2i", 0.2406, 0.3312, 0.9789], ["H", "2i", 0.2684, 0.1286, 0.0737], ["H", "2i", 0.3114, 0.5115, 0.598], ["H", "2i", 0.35, 0.351, 0.374], ["H", "2i", 0.445, 0.393, 0.188], ["H", "2i", 0.479, 0.134, 0.816], ["H", "2i", 0.481, 0.9311, 0.353], ["N", "2i", 0.1409, 0.1586, 0.8813], ["N", "2i", 0.195, 0.6513, 0.4102], ["N", "2i", 0.3785, 0.4268, 0.2796], ["N", "2i", 0.4405, 0.1043, 0.7326], ["S", "2i", 0.1928, 0.0507, 0.5772], ["S", "2i", 0.3069, 0.7245, 0.0632]]}}, "values": {"formation_energy_eV_per_atom": -0.208, "energy_above_hull_meV_per_atom": 81, "cohesive_energy_eV_per_atom": 4.04, "band_gap_eV": 4.07, "gap_is_direct": false, "least_direct_gap_eV": 4.11, "density_g_per_cm3": 1.42, "volume_Å3_per_atom": 9.58, "magnetic_order": "none", "covalent_groups_of_non_metals_per_formula_unit": {"C2H6N2S": 1}, "dimensions_of_bonding": 0, "is_polar": false, "nearest_neighbours_Å": {"H–N": 1.02, "C–H": 1.09, "C–N": 1.33, "C–S": 1.72}, "neighbours": {"C1 and C2": "3 H at 1.09 to 1.10 Å and 1 N at 1.45 Å", "C3 and C4": "2 N at 1.33 to 1.34 Å (119° apart) and 1 S at 1.72 Å", "H1, H9, H10, H11 and H12": "1 N at 1.02 Å, facing 1 S at 2.35 to 2.48 Å (N–H···S 156 to 167°)", "H2, H3, H4, H6, H7 and H8": "1 C at 1.09 to 1.10 Å", "H5": "1 N at 1.02 Å, facing 1 S at 2.53 Å (N–H···S 155°)", "N1 and N2": "1 H at 1.02 Å and 2 C at 1.33 to 1.45 Å (C–N–C 124 to 125°)", "N3 and N4": "2 H at 1.02 Å (117° apart) and 1 C at 1.33 to 1.34 Å", "S1 and S2": "1 C at 1.72 Å"}, "lowest_mixture_of_other_formulas": [{"formula": "(NH4)2S", "space_group": "Fm-3m", "share_of_atoms": 0.583, "formation_energy_eV_per_atom": -0.377, "structure_is_from": "OQMD"}, {"formula": "C3H6N6", "space_group": "P2_1/c", "share_of_atoms": 0.151, "formation_energy_eV_per_atom": -0.23}, {"formula": "C", "share_of_atoms": 0.151}, {"formula": "(NH4)2S5", "space_group": "P2_1/c", "share_of_atoms": 0.114, "formation_energy_eV_per_atom": -0.3, "structure_is_from": "the Materials Project"}], "energy_above_that_mixture_meV_per_atom": 81}, "measured": ["The calculation began from the structure of COD 2105479 (Jones et al., Acta Crystallographica B, 2013, doi:10.1107/S2052519213013481).", "Measured: volume 10.06 Å³/atom (100 K, diffraction)."], "notes_on_the_results": {"notes": ["DFT reaches this structure both by itself and after a learned potential has taken the relaxation's first steps. No distortion of lower symmetry was looked for, except any that an order of spins or orbitals brings, so the crystal may be unstable against one.", "The strongest bonds, judged by their lengths, form separate C₂H₆N₂S groups, and the shortest contact between those is H–H at 2.20 Å. Between atoms other than H it is C–N at 3.30 Å.", "No moments survive from a start with parallel spins.", "The band gap is indirect, from a point near k = (−0.37, 0.35, 0.19) to the zone-boundary point k = (0.5, 0, 0). The least direct gap lies at a point near k = (−0.35, 0.23, 0.13). Here k is in the reciprocal axes of the conventional cell."]}, "run_times": {"relaxation_and_ground_state": ["The learned potential PET-MAD, first guess at the structure, which DFT may not use (44 atoms): 32 s on 4 vCPUs (AMD EPYC).", "r²SCAN+rVV10 single point, 2 runs (44 atoms, 3×3×3 k-mesh, spin-polarised): 8 to 13 s each on 16 vCPUs (AMD EPYC).", "r²SCAN+rVV10 relaxation, 5 runs (44 atoms): from 10 s (3×3×3 k-mesh, 2 steps) to 23 s (3×3×3 k-mesh, 18 steps) on 16 vCPUs (AMD EPYC), summing to 90 s.", "r²SCAN+rVV10 single point with band energies, 3 runs (44 atoms, 3×3×3 k-mesh): from 11 s (bands at 120 k-points) to 19 s (bands at 30 k-points) on 16 vCPUs, summing to 41 s.", "Together these used 43 vCPU-minutes."]}}